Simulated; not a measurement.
{"step": "HI* + O* → OH* + I*", "face": "Al₃Sc(111)", "about": "Part of a network of reactions for the thermal atomic layer deposition of Al3Sc on itself. The slab was cut from the crystal at rev-vdW-DF2's lattice (a = 4.094 Å), and is 7.3 Å thick, with its lowest 50% of atoms held and Al and Sc outermost. In rev-vdW-DF2 it had the lowest surface energy of 9 endings of 5 low-index faces that aren't polar, each in its smallest cell, at chemical potentials midway between those of the film's equilibria with its two neighbouring solids. In rev-vdW-DF2's tests of this slab with Cl, CO and an adatom, a finer k-mesh than the energies' moved an energy of adsorption by up to 0.03 eV (2.3%), a wider cell (where the site was the same) by 0.04 eV (2.8%), and more held layers by 0.11 eV (7.6%), where the percentages are of those energies' mean size.", "method": "Plane-wave PAW DFT in our DFT code. rev-vdW-DF2 made the structures and vibrations, from starts that learned potentials proposed, and r²SCAN+rVV10, optB88-vdW and RPBE are single points on those structures. optB88-vdW is close kin to rev-vdW-DF2, so their agreement shows little, and RPBE has no dispersion, so it binds large fragments too weakly. A star marks what is adsorbed. Each fragment is alone in its cell on a clean face, where a film that grows is crowded and rough. Energies are electronic, with no zero-point energy unless they say so. The slab is Al48Sc16, with its lowest 32 atoms held, in a cell of 1.16 nm² by 25 Å, with a dipole correction. Its k-mesh is 2×2 shifted for structures and 3×3 shifted for energies, which are extrapolated from a Gaussian smearing of 0.2 eV. Each energy had a search for lower electronic states. rev-vdW-DF2's also tested for a magnet, and the other methods have spin only where it found one. Wavenumbers are with the slab held still, so by the reduced mass the stretch of a bond to one of its atoms is too low, by up to about half where that atom is much the lighter. Reactants and products are each at their lowest found, and apart, from runs that aren't among those timed here. Atoms count as bonded within 1.22 times the sum of their covalent radii plus 0.1 Å, and hollows of different stacking aren't told apart.", "search": "The learned potential PET-MAD began 18 scans and 40 guesses with the bonds half made, and refined the lowest, which it also tried at 24 other places. Another learned potential climbed from 32 copies of the lowest tops. DFT tried 4 of the lowest paths, and a lower one may exist. Moves between sites and conformers are taken to be faster than the step. One calculator jumped between all these structures, which is the likely cause of any warning on its trajectory's energy.", "known_errors": ["Against 15 barriers of small molecules on Ru, Rh, Ir and NiAl, derived from measurements (three are those of functionals that match molecular beams, one of them RPBE), the mean absolute error was 0.41 eV (46% of the mean size) in rev-vdW-DF2, 0.50 (55%) in r²SCAN+rVV10, 0.35 (39%) in optB88-vdW and 0.16 (18%) in RPBE. On average rev-vdW-DF2 put the 7 from the gas 0.56 eV (77%) too low, the 5 splittings on the surface 0.29 eV (31%) too low and the 3 recombinations 0.28 eV (22%) too high. In rev-vdW-DF2, 29 differences between them of over 0.2 eV (0.87 on average) were 58% off, and 86% had the right sign. So rev-vdW-DF2 missed our pass mark (0.2 eV and 25%, with differences under 50% off and 85% right in sign). RPBE met it. Trends between faces are barely tested. No measured case had a halogen, a precursor or a large ligand, or was on Mo or a silicide.", "A random 162 steps were searched again on PET-MAD alone, about three times as hard and from another seed. In rev-vdW-DF2 its top was over 0.1 eV lower (about 14% of a typical barrier) in 24, and that much higher in 11. Only 10 of the lower ones were converged saddles that lead to the products, and those were at most 0.5 eV lower.", "As a test of the program alone, VASP made r²SCAN+rVV10 single points on the same structures for 1099 steps of smaller fragments without spin. Its barriers differed from our DFT code's by a mean 0.004 eV (0.6% of their mean size), and by at most 0.03."], "outcome": "The top is a saddle that was converged on DFT's forces, with a negative curvature along its mode. DFT relaxations from its two sides gave the structures before and after it. Those could stop at 0.05 eV/Å, so either may be a shelf and no true minimum.", "top_above_the_reactants_eV": {"rev-vdW-DF2": 0.17, "r²SCAN+rVV10": 0.15, "optB88-vdW": 0.2, "RPBE": 0.21, "range": "0.06 eV, 33% of their mean size (0.05 eV without RPBE)"}, "reaction_energy_eV": {"rev-vdW-DF2": -0.71, "r²SCAN+rVV10": -0.83, "optB88-vdW": -0.64, "RPBE": -0.66, "range": "0.19 eV, 27% of their mean size (0.19 eV without RPBE)", "signs": "agree"}, "rates": {"about": "By transition-state theory, at kT/h over the highest in free energy of the top and the two sides, with no tunnelling, diffusion or count of equivalent paths. Where two fragments meet, a constant is per site, and is to be multiplied by both coverages. The adsorbate's atoms vibrate harmonically on a rigid slab, with imaginary modes and those under 50 cm⁻¹ raised to that, which understates the entropy of what is loosely bound.", "°C": [200, 300, 400], "forward": {"rev-vdW-DF2_zero_point_change_to_the_top_eV": -0.01, "rev-vdW-DF2_prefactor_over_the_top_at_300_°C_per_s": "7.7e+11", "log10_rate_constant_per_s": {"rev-vdW-DF2": [10.2, 10.4, 10.6], "r²SCAN+rVV10": [10.4, 10.6, 10.8], "optB88-vdW": [9.9, 10.2, 10.5], "RPBE": [9.8, 10.1, 10.4], "range": [0.6, 0.5, 0.4], "range_without_RPBE": [0.5, 0.4, 0.3]}}, "backward": {"rev-vdW-DF2_zero_point_change_to_the_top_eV": -0.13, "rev-vdW-DF2_prefactor_over_the_top_at_300_°C_per_s": "1.7e+12", "log10_rate_constant_per_s": {"rev-vdW-DF2": [4.2, 5.6, 6.6], "r²SCAN+rVV10": [3.1, 4.7, 5.8], "optB88-vdW": [4.6, 6.0, 6.9], "RPBE": [4.4, 5.7, 6.7], "range": [1.5, 1.3, 1.1], "range_without_RPBE": [1.5, 1.3, 1.1]}}}, "in_rev-vdW-DF2": {"apart": {"HI*": "I to 1 Sc", "O*": "O to 2 Al and 1 Sc", "I*": "I to 2 Al and 1 Sc", "OH*": "O to 2 Al and 1 Sc"}, "along_the_path": {"before": {"eV_against_the_top_on_the_structures_mesh": -0.19, "parting_I1–H2_Å": 1.67, "forming_H2–O3_Å": 4.7, "bonded": "I to 1 Sc; O to 2 Al and 1 Sc"}, "top": {"eV_against_the_top_on_the_structures_mesh": 0.0, "parting_I1–H2_Å": 1.71, "forming_H2–O3_Å": 1.75, "bonded": "I to 1 Sc; O to 2 Al and 1 Sc"}, "after": {"eV_against_the_top_on_the_structures_mesh": -0.88, "parting_I1–H2_Å": 3.04, "forming_H2–O3_Å": 0.98, "bonded": "I to 1 Al and 1 Sc; O to 2 Al and 1 Sc"}}, "at_the_top": {"bonds_to_the_slab_Å": {"I1–Sc(s)": [3.33], "O3–Al(s)": [1.88, 1.88], "O3–Sc(s)": [2.1]}, "own_bonds_Å": {"I1–H2": 1.71}, "bader_charge_e": -1.66, "bader_charges_e": {"I1": -0.14, "H2": 0.11, "O3": -1.62}, "work_function_eV": {"clean": 4.43, "with_it": 4.28}, "d_band_centre_of_the_bonded_atoms_when_clean_eV": 1.95, "largest_move_of_a_slab_atom_Å": 0.19, "wavenumbers_cm-1": "56i 26 40 283 356 402 537 608 1502", "structure_Å": "I1 0.00 0.00 2.87; H2 -1.56 0.16 2.19; O3 -2.74 0.19 0.91; Sc(s) 1.33 -0.67 -0.11; Sc(s) -4.39 -0.68 -0.06; Al(s) -1.54 -0.80 -0.17; Al(s) -2.92 1.86 0.06"}}, "run_times": ["a search for a fragment's poses with the learned potential PET-MAD (66 atoms): 160 s on 16 vCPUs (AMD EPYC).", "a search for a step's saddles with the learned potential PET-MAD (67 atoms): 437 s on 16 vCPUs (AMD EPYC).", "rev-vdW-DF2 search for a saddle and its ends in our DFT code, with the learned potential PET-MAD choosing the steps, 2 runs (67 atoms): 244 to 381 s each on 16 vCPUs (AMD EPYC).", "rev-vdW-DF2 relaxation of a slab in our DFT code (64 atoms): 17 s on 16 vCPUs (AMD EPYC).", "rev-vdW-DF2 single point on a slab in our DFT code, with a search for lower electronic states, 3 runs (64 to 67 atoms): 14 to 609 s each on 16 vCPUs (AMD EPYC, Intel Xeon).", "r²SCAN+rVV10 single point on a slab in our DFT code, with a search for lower electronic states, 2 runs (64 to 67 atoms): 59 to 75 s each on 16 vCPUs (AMD EPYC).", "optB88-vdW single point on a slab in our DFT code, with a search for lower electronic states, 2 runs (64 to 67 atoms): 23 to 31 s each on 16 vCPUs (AMD EPYC).", "RPBE single point on a slab in our DFT code, with a search for lower electronic states, 2 runs (64 to 67 atoms): 12 to 24 s each on 16 vCPUs (AMD EPYC).", "searches for saddles and their ends with a learned potential, and not DFT (67 atoms): 13 s on one shared H100.", "rev-vdW-DF2 force constants of an adsorbate by finite differences in our DFT code (67 atoms): 143 s on 16 vCPUs (AMD EPYC)."]}